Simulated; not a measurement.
{"material": "amorphous SiO₂/largely crystalline HfO₂ with an oxide layer of 50% B and 50% Ra", "family": "dipole layers between amorphous silica and largely crystalline hafnia", "design": {"dopant": "Ra", "codopant": "B", "share": 50}, "added_cations_1e14_per_cm2": {"B": 3.63, "Ra": 3.63}, "method": "Learned potentials made this structure. NEP89 quenched the two films, and PET-MAD relaxed them, and then, with every mass set to 25 u, melted the middle of the stack at 5000 K, held it at 3200 K for 4.5 ps, cooled it to 1400 K in 9 ps and then to 100 K, and relaxed it. r²SCAN at 500 eV (PAW, Γ point, dipole correction) then relaxed it for up to 12 steps, towards 0.12 eV/Å. Atoms tagged 0 stayed where the potentials put them, and those tagged 2 moved as one body. The undoped stacks' and crystalline oxides' values were calculated beforehand in the DFT code, with the same PAW files. A threshold shift is the vacuum step of a blank, which is the same stack with a layer of HfO₂, less this stack's.", "check_against_measurements": "This method missed its check: for six elements, differences between mean shifts were 0.32 V off, where 0.25 was allowed and predicting no change gives 0.44. That supports a large change's direction, and not its size. The other quantities are unchecked. No measured shift was compared for B. No measured shift was compared for Ra.", "limits": "There is no silicon channel, gate metal or fixed charge, and the layer was put at the interface by hand. The potentials have no explicit long-range electrostatics. PET-MAD's energies favour large dipoles more than r²SCAN's do, so it probably exaggerates differences between layers. The slab's free faces can set its gap. The melt's height is fixed by an assumed volume for each oxide, which the added thickness mostly repeats.", "note": "This is one small glass. Its step scatters from glass to glass by 0.6 to 1.2 V, depending on the layer, so only the mean of many is a prediction. A state's shares are as the DFT code divides it among the atoms, and another division would give other shares.", "zero_of_the_shifts": "The blank only adds HfO₂ to HfO₂, which should shift nothing, yet its vacuum step lies 0.26 ± 0.05 V from that of the stack with no layer, for an unknown cause. So the zero of these shifts is unsure by about that much, and those from the blank were mostly more negative than the measured ones.", "threshold_shift_of_all_cells_V": {"mean": -0.933, "standard_error": 0.08, "cells": 128, "mean_from_the_stack_with_no_layer": -0.669}, "r2SCAN": {"vacuum_step_hafnia_less_silica_eV": 0.234, "slab_gap_eV": 3.718, "highest_filled_state_shares": {"O": 0.93, "Si": 0.0, "Hf": 0.04, "B": 0.0, "Ra": 0.02}, "lowest_empty_state_shares": {"O": 0.71, "Si": 0.27, "Hf": 0.0, "B": 0.01, "Ra": 0.01}, "threshold_shift_V": -1.622, "largest_force_left_eV_per_angstrom": 0.066, "dopants": {"B": {"effective_coordination_number": 3.12, "oxygen_bond_angstrom": 1.399, "share_of_its_oxygens_on_Si": 0.33, "share_of_its_oxygens_on_Hf": 0.5}, "Ra": {"effective_coordination_number": 6.34, "oxygen_bond_angstrom": 2.836, "share_of_its_oxygens_on_Si": 0.27, "share_of_its_oxygens_on_Hf": 0.64}}, "Si_O_Si_bridges": 44, "oxygens_on_one_Si": 7, "O_O_bonds": 0}, "structure_from_the_learned_potentials": {"cell_angstrom": [10.5, 10.5, 29.0], "elements": "O O O Si O O Si Si O O O O O O Si O O Si Si O O O Si O O Si Si Si Si O O O Si Si O O O O O O O O O Si O Si O O O O O O Si Si Si O Si O Si O Si O O Si O Si Si O O O O O O O Hf O O O Hf O O O Hf O O O O Hf Hf Hf O Hf Hf Hf O Hf Hf O Hf O Hf Hf O O O Hf Hf O O O O O Hf O O O Hf O O O Hf Hf O Hf O Hf Hf O O O O O O O O O Hf O O O O O O O O B Ra O O O O O B B Ra O O O Ra B Ra O", "tags": "001010111011001110000110000011110101011110001100110011000111111100001100212122211211121222112121112111212212211112122212222121111112221122221212111111111111111111", "positions_angstrom": [[1.993, 1.491, 8.764], [4.124, 2.274, 7.367], [2.185, 2.38, 11.536], [9.264, 4.665, 5.843], [6.194, 9.988, 10.192], [5.684, 2.677, 5.336], [4.729, 9.887, 9.435], [2.927, 7.131, 13.116], [8.742, 9.118, 10.259], [8.797, 4.752, 7.397], [1.99, 8.496, 13.367], [0.85, 5.817, 9.68], [2.145, 7.383, 7.827], [10.11, 0.345, 8.519], [5.102, 4.376, 9.99], [4.269, 7.539, 12.284], [3.79, 3.521, 9.491], [0.971, 0.713, 7.757], [4.201, 2.12, 5.761], [4.209, 0.537, 5.399], [8.827, 8.846, 5.852], [0.333, 4.406, 11.862], [8.675, 10.429, 9.077], [0.707, 1.694, 6.474], [6.186, 9.282, 5.832], [2.077, 8.446, 6.594], [9.853, 7.606, 6.162], [4.667, 9.713, 6.22], [5.862, 2.666, 12.482], [4.21, 8.403, 9.808], [5.424, 3.905, 11.523], [6.425, 4.378, 9.014], [0.854, 7.152, 8.792], [8.597, 2.346, 10.902], [7.365, 2.613, 7.466], [3.18, 6.44, 14.477], [4.688, 10.034, 7.808], [3.781, 0.498, 10.144], [10.005, 7.015, 11.592], [0.751, 8.427, 9.816], [2.535, 0.01, 12.401], [10.065, 7.369, 7.789], [2.804, 2.816, 5.188], [7.881, 3.848, 8.384], [4.713, 1.535, 12.241], [0.777, 2.871, 12.293], [1.689, 9.894, 7.199], [1.978, 3.761, 7.465], [6.503, 7.585, 10.955], [10.295, 5.273, 16.451], [3.549, 8.567, 5.919], [7.71, 10.076, 7.856], [3.294, 1.182, 11.537], [0.682, 5.854, 11.311], [2.926, 2.761, 8.334], [8.186, 3.61, 5.17], [1.425, 3.113, 6.08], [4.607, 5.898, 10.136], [7.109, 9.075, 11.211], [0.872, 2.774, 13.869], [4.889, 7.318, 10.81], [8.149, 1.073, 10.027], [5.961, 2.751, 14.113], [10.181, 8.524, 11.018], [9.304, 6.249, 5.426], [7.235, 2.443, 5.844], [7.643, 9.903, 6.245], [7.726, 0.898, 5.554], [8.719, 3.505, 9.749], [10.003, 2.058, 11.629], [0.268, 4.088, 5.509], [0.856, 7.983, 5.611], [8.376, 4.818, 23.778], [1.36, 6.549, 18.254], [1.832, 3.065, 23.402], [1.731, 8.352, 19.913], [8.374, 1.318, 23.774], [0.36, 10.066, 22.017], [9.747, 8.315, 22.303], [9.348, 10.018, 18.201], [6.447, 7.714, 16.731], [0.358, 3.067, 22.015], [5.358, 8.443, 18.352], [9.478, 8.279, 20.144], [9.463, 4.833, 20.175], [3.083, 10.073, 21.819], [4.231, 4.766, 20.145], [1.832, 10.066, 23.404], [1.833, 6.564, 23.398], [7.083, 6.565, 23.406], [5.796, 1.453, 16.151], [2.791, 3.04, 19.664], [4.498, 8.318, 22.3], [2.796, 10.096, 19.665], [3.127, 8.318, 23.77], [8.022, 10.075, 19.68], [8.139, 6.572, 19.812], [4.243, 8.383, 20.124], [7.079, 3.065, 23.402], [6.376, 5.322, 16.706], [8.02, 3.033, 19.712], [0.225, 4.797, 18.512], [0.684, 1.317, 23.83], [6.635, 10.113, 18.077], [3.127, 4.815, 23.768], [9.746, 1.316, 22.303], [0.118, 1.321, 18.293], [5.935, 8.319, 23.83], [5.608, 3.065, 22.012], [6.648, 3.027, 18.163], [9.404, 1.321, 20.103], [3.797, 2.163, 15.033], [5.5, 1.325, 18.305], [3.085, 6.567, 21.814], [4.338, 6.56, 18.236], [5.611, 6.567, 22.016], [4.494, 1.315, 22.303], [0.686, 4.818, 23.828], [9.193, 6.511, 18.124], [8.334, 10.066, 21.819], [7.082, 10.066, 23.402], [9.744, 4.816, 22.303], [8.377, 8.316, 23.776], [5.386, 4.684, 18.389], [0.686, 8.313, 23.829], [2.84, 6.568, 19.701], [0.232, 8.342, 18.429], [9.336, 3.109, 18.199], [1.667, 1.314, 19.793], [1.382, 10.022, 18.026], [6.92, 4.98, 19.7], [8.333, 6.566, 21.82], [0.361, 6.565, 22.008], [5.934, 4.816, 23.827], [4.221, 1.315, 20.045], [1.369, 3.137, 18.041], [4.498, 4.816, 22.298], [5.932, 1.315, 23.829], [3.08, 3.061, 21.815], [3.125, 1.317, 23.778], [6.916, 8.166, 19.651], [8.33, 3.069, 21.818], [10.209, 7.811, 16.446], [5.613, 10.067, 22.01], [1.724, 4.785, 19.959], [6.995, 6.49, 16.409], [8.215, 9.454, 15.426], [6.896, 1.292, 19.899], [7.562, 9.468, 12.642], [2.05, 6.312, 11.999], [0.321, 9.581, 12.065], [4.096, 3.113, 18.059], [5.13, 2.092, 15.141], [1.627, 9.515, 12.545], [2.187, 0.168, 15.512], [4.086, 10.051, 18.028], [8.265, 6.481, 15.81], [10.402, 1.263, 16.319], [2.362, 4.33, 15.524], [9.548, 6.528, 16.582], [8.606, 3.276, 15.568], [7.438, 2.473, 12.041]]}, "structure_after_r2SCAN": {"cell_angstrom": [10.5, 10.5, 29.0], "elements": "O O O Si O O Si Si O O O O O O Si O O Si Si O O O Si O O Si Si Si Si O O O Si Si O O O O O O O O O Si O Si O O O O O O Si Si Si O Si O Si O Si O O Si O Si Si O O O O O O O Hf O O O Hf O O O Hf O O O O Hf Hf Hf O Hf Hf Hf O Hf Hf O Hf O Hf Hf O O O Hf Hf O O O O O Hf O O O Hf O O O Hf Hf O Hf O Hf Hf O O O O O O O O O Hf O O O O O O O O B Ra O O O O O B B Ra O O O Ra B Ra O", "tags": "001010111011001110000110000011110101011110001100110011000111111100001100212122211211121222112121112111212212211112122212222121111112221122221212111111111111111111", "positions_angstrom": [[1.993, 1.491, 8.764], [4.124, 2.274, 7.367], [2.206, 2.426, 11.424], [9.264, 4.665, 5.843], [6.2, 9.989, 10.153], [5.684, 2.677, 5.336], [4.729, 9.906, 9.429], [2.943, 7.135, 13.065], [8.754, 9.116, 10.218], [8.797, 4.752, 7.397], [2.023, 8.512, 13.227], [0.833, 5.811, 9.663], [2.145, 7.383, 7.827], [10.11, 0.345, 8.519], [5.106, 4.43, 9.921], [4.307, 7.501, 12.241], [3.805, 3.544, 9.455], [0.971, 0.713, 7.757], [4.201, 2.12, 5.761], [4.209, 0.537, 5.399], [8.827, 8.846, 5.852], [0.332, 4.398, 11.838], [8.675, 10.43, 9.076], [0.707, 1.694, 6.474], [6.186, 9.282, 5.832], [2.077, 8.446, 6.594], [9.853, 7.606, 6.162], [4.667, 9.713, 6.22], [5.872, 2.755, 12.401], [4.171, 8.444, 9.813], [5.469, 4.006, 11.445], [6.429, 4.423, 8.946], [0.854, 7.152, 8.792], [8.606, 2.346, 10.868], [7.365, 2.613, 7.466], [3.186, 6.458, 14.429], [4.688, 10.034, 7.808], [3.806, 0.554, 10.075], [10.025, 7.03, 11.58], [0.757, 8.43, 9.793], [2.571, 0.051, 12.31], [10.065, 7.369, 7.789], [2.804, 2.816, 5.188], [7.881, 3.848, 8.384], [4.752, 1.616, 12.113], [0.793, 2.846, 12.212], [1.689, 9.894, 7.199], [1.978, 3.761, 7.465], [6.506, 7.581, 10.859], [10.182, 5.373, 16.227], [3.549, 8.567, 5.919], [7.71, 10.076, 7.856], [3.316, 1.235, 11.472], [0.689, 5.85, 11.303], [2.926, 2.761, 8.334], [8.186, 3.61, 5.17], [1.425, 3.113, 6.08], [4.591, 5.946, 10.008], [7.104, 9.063, 11.166], [0.896, 2.634, 13.76], [4.886, 7.328, 10.756], [8.128, 1.088, 9.987], [5.911, 2.902, 14.005], [10.19, 8.537, 11.0], [9.304, 6.249, 5.426], [7.235, 2.443, 5.844], [7.643, 9.903, 6.245], [7.726, 0.898, 5.554], [8.719, 3.519, 9.728], [10.041, 2.039, 11.504], [0.268, 4.088, 5.509], [0.856, 7.983, 5.611], [8.224, 4.894, 23.547], [1.259, 6.622, 18.026], [1.68, 3.142, 23.171], [1.594, 8.429, 19.685], [8.222, 1.395, 23.542], [0.208, 10.143, 21.785], [9.595, 8.392, 22.072], [9.196, 10.054, 18.019], [6.314, 7.797, 16.511], [0.206, 3.144, 21.783], [5.218, 8.519, 18.112], [9.338, 8.339, 19.935], [9.327, 4.929, 19.956], [2.931, 10.149, 21.587], [4.092, 4.842, 19.918], [1.68, 10.142, 23.173], [1.681, 6.641, 23.166], [6.931, 6.642, 23.174], [5.811, 1.514, 15.954], [2.645, 3.117, 19.425], [4.346, 8.394, 22.069], [2.648, 10.177, 19.416], [2.975, 8.394, 23.539], [7.866, 10.133, 19.471], [8.011, 6.653, 19.586], [4.104, 8.468, 19.887], [6.927, 3.142, 23.171], [6.314, 5.407, 16.519], [7.871, 3.124, 19.494], [0.084, 4.887, 18.286], [0.532, 1.393, 23.599], [6.497, 10.184, 17.879], [2.975, 4.892, 23.537], [9.594, 1.392, 22.071], [-0.059, 1.4, 18.088], [5.783, 8.396, 23.599], [5.456, 3.141, 21.781], [6.508, 3.108, 17.961], [9.247, 1.392, 19.88], [3.773, 2.176, 14.858], [5.371, 1.398, 18.096], [2.933, 6.644, 21.583], [4.216, 6.634, 18.017], [5.459, 6.644, 21.784], [4.342, 1.392, 22.071], [0.534, 4.895, 23.597], [9.089, 6.603, 17.915], [8.182, 10.143, 21.588], [6.93, 10.143, 23.171], [9.592, 4.893, 22.072], [8.225, 8.392, 23.545], [5.262, 4.775, 18.176], [0.534, 8.39, 23.598], [2.711, 6.646, 19.466], [0.101, 8.416, 18.204], [9.201, 3.215, 18.015], [1.524, 1.395, 19.584], [1.23, 10.116, 17.811], [6.783, 5.065, 19.488], [8.181, 6.643, 21.589], [0.209, 6.642, 21.777], [5.782, 4.892, 23.596], [4.077, 1.4, 19.811], [1.224, 3.202, 17.82], [4.346, 4.892, 22.067], [5.78, 1.392, 23.598], [2.928, 3.138, 21.584], [2.973, 1.394, 23.547], [6.769, 8.222, 19.415], [8.178, 3.146, 21.587], [10.111, 7.91, 16.233], [5.461, 10.144, 21.778], [1.582, 4.861, 19.73], [6.903, 6.594, 16.201], [8.076, 9.662, 15.421], [6.752, 1.37, 19.68], [7.577, 9.476, 12.573], [2.077, 6.304, 11.938], [0.358, 9.64, 11.97], [3.961, 3.214, 17.818], [5.092, 2.148, 14.99], [1.672, 9.543, 12.43], [1.953, 0.335, 15.305], [3.948, 10.137, 17.78], [8.163, 6.596, 15.599], [10.09, 1.304, 16.156], [2.26, 4.341, 15.435], [9.455, 6.631, 16.344], [8.347, 3.453, 15.476], [7.451, 2.518, 11.991]]}, "run_times": ["melt and quench of 2 cells with the learned potential PET-MAD, 64 runs (162 atoms): 3,363 to 5,382 s each on 4 vCPUs (AMD EPYC).", "r²SCAN relaxation, 128 runs (162 atoms): 277 to 1,927 s each on 16 vCPUs (AMD EPYC, Intel Xeon).", "HSE06 single point, 4 runs (162 atoms): 402 to 919 s each on 16 vCPUs (AMD EPYC, Intel Xeon)."]}